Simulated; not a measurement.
{"formula": "BaRhPdSn2", "space_group": "I-4m2", "property": "relaxed structure and formation energy", "method": {"name": "r²SCAN", "program": "dft", "known_error": "On alloys and other crystals with few anions or none in our tests, it missed measured formation enthalpies by 0.05 eV per atom and volumes by 1.5% on average. Its competing phases and elements may have used any of our builds. Put on one zero, their energies agreed within 0.13 meV per atom in nine of ten, but about one magnetic run in fifty ended in another state."}, "notes": ["A learned potential took the relaxation's first steps, and DFT finished it. No distortion of lower symmetry was looked for, except any that an order of spins or orbitals brings, so the crystal may be unstable against one.", "The values with spin–orbit coupling rest on a further run, with no atom moved. All the others leave it out.", "The hull is built from a list of measured and predicted phases of these elements, in the same method. Most of those were relaxed by a learned potential and then loosely by DFT, which in a few left the potential's cell as it was.", "In our tests the cohesive energies of 22 transition metals missed by 0.4 eV per atom on average, and a compound carries its elements' errors in proportion.", "The states at the Fermi level are averaged over about 0.1 eV.", "Our list of phases has no other structure of this formula, so none was compared.", "r²SCAN puts grey tin, the reference for Sn, about 0.1 eV per atom too far below white tin, the metal (against the real difference in Mehl et al., arXiv:2010.07168). So a metal's formation energy can be about 0.1 eV too high for each Sn atom, as our fit to measured intermetallics also finds, with a wide scatter. That changes its energy above the hull only where elemental Sn is a competing phase."], "values": {"formation_energy_eV_per_atom": -0.666, "energy_above_hull_meV_per_atom": 42, "cohesive_energy_eV_per_atom": 4.29, "band_gap_eV": 0.0, "states_at_fermi_level_per_eV_per_atom": 0.63, "unenhanced_sommerfeld_coefficient_mJ_per_K2_per_mol_of_atoms": 1.48, "density_g_per_cm3": 7.75, "volume_Å3_per_atom": 25.03, "magnetic_order": "none", "formation_energy_with_spin_orbit_eV_per_atom": -0.664, "band_gap_with_spin_orbit_eV": 0.0, "states_at_fermi_level_with_spin_orbit_per_eV_per_atom": 0.63, "dimensions_of_bonding": 3, "is_polar": false, "nearest_neighbours_Å": {"Pd–Sn": 2.64, "Rh–Sn": 2.64, "Ba–Rh": 3.69}, "neighbours": {"Ba": "4 Rh at 3.69 Å, 4 Pd at 3.69 Å and 8 Sn at 3.70 Å [2 more Sn at 4.06 Å]", "Rh": "4 Sn at 2.64 Å, 4 Pd at 3.31 Å and 4 Ba at 3.69 Å", "Pd": "4 Sn at 2.64 Å, 4 Rh at 3.31 Å and 4 Ba at 3.69 Å", "Sn": "2 Rh at 2.64 Å, 2 Pd at 2.64 Å, 1 Sn at 3.27 Å and 4 Ba at 3.70 Å [1 more Ba at 4.06 Å]"}, "lowest_mixture_of_other_formulas": [{"formula": "BaPd2Sn2", "space_group": "P2_1/m", "share_of_atoms": 0.5, "formation_energy_eV_per_atom": -0.752, "structure_is_from": "OQMD"}, {"formula": "BaRh2Sn2", "space_group": "I4/mmm", "share_of_atoms": 0.5, "formation_energy_eV_per_atom": -0.663, "structure_is_by_analogy": true}], "energy_above_that_mixture_meV_per_atom": 42}, "structure": {"cell": {"a": 4.687, "c": 11.39}, "sites": [["Ba", "2a", 0, 0, 0], ["Rh", "2c", 0, 0.5, 0.25], ["Pd", "2d", 0, 0.5, 0.75], ["Sn", "4e", 0, 0, 0.3564]], "relaxed_in": "r²SCAN", "before_relaxation": {"source": "a calculated one from the Alexandria database", "space_group": "I-4m2", "cell": {"a": 4.756, "c": 11.239}, "sites": [["Ba", "2a", 0, 0, 0], ["Rh", "2c", 0, 0.5, 0.25], ["Pd", "2d", 0, 0.5, 0.75], ["Sn", "4e", 0, 0, 0.3573]]}}, "notes_on_the_results": {"notes": ["The formation energy is relative to bcc Ba, fcc Rh, fcc Pd (ferromagnetic in r²SCAN, unlike the real metal; the moments lower that metal by about 10 meV per Pd atom) and grey Sn.", "No lower state came from starting with parallel or opposed spins."]}, "run_times": {"relaxation_and_ground_state": ["The learned potential PET-MAD, first guess at the structure, which DFT may not use (5 atoms): 13 s on 4 vCPUs (AMD EPYC).", "r²SCAN single point, 9 runs: from 10 s (5 atoms, 75 k-points, spin-polarised) to 43 s (10 atoms, 128 k-points, spin-polarised, light settings) on 4 vCPUs (Intel Xeon), summing to 3.2 min.", "r²SCAN single point (10 atoms, 128 k-points, spin-polarised, light settings): 11 s on 16 vCPUs (AMD EPYC).", "r²SCAN relaxation (5 atoms, 400 k-points, 6 steps): 33 s on 4 vCPUs (Intel Xeon).", "r²SCAN single point with band energies (5 atoms, 400 k-points, bands at 153 k-points): 38 s on 4 vCPUs (Intel Xeon).", "r²SCAN single point with density of states (5 atoms, 147 k-points, 1,176-point k-mesh for the density of states): 23 s on 4 vCPUs (Intel Xeon).", "r²SCAN+SOC single point with density of states (5 atoms, 147 k-points, 1,176-point k-mesh for the density of states): 27 s on 16 vCPUs (Intel Xeon).", "Together these used 30 vCPU-minutes."]}}